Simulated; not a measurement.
{"formula": "Sr2MgSb2", "space_group": "Cmc2_1", "property": "point defect", "of": {"defect": "Ho on Sr's site", "site": ["Sr", "4a", 0, 0.0293, 0]}, "method": {"name": "r²SCAN+rVV10 supercell at one k-point, searched from several starting structures in PBEsol, corrected for its size, and set against HSE06's band edges, with the 4f electrons of Ho held in the core, as many as Ho³⁺ has", "program": "VASP 6.6.1, with our DFT code for the band edges and the permittivity, and pydefect 0.10.1 for the correction", "known_error": "This sort of defect wasn't checked systematically, but donors' levels deeper than 0.1 eV were 0.4 eV from measured ones on average, and anion vacancies' 0.6 eV; any level at which the 4f shell of Ho gains or loses an electron is missing, and so is any charge that needs one; formation energies were 0.5 eV off for Schottky and Frenkel pairs, nearly all in halides, and a like calculation of neutral oxygen vacancies was 0.8 eV off."}, "notes": ["Charges from +1 to −1 were calculated, in a supercell of 50 atoms whose images lie 12.2 Å apart. There, at one mean-value k-point, away from Γ, VASP relaxed twelve defect structures with PBEsol, and then, with r²SCAN+rVV10, the best at each charge that the defect held. A relaxation stops, often at its first step in the second functional, once it is predicted to gain under 4 meV more in the first or 8 meV in the second, and that gain is counted. One that runs out of steps may have up to 50 meV left. The size correction (after Kumagai and Oba) uses a static permittivity of 13.9 to 14.4 by axis. Of two sites it is on the one that is lowest at a charge of +1, by 0.44 eV in PBEsol. Its other charges were started only there, and on another site its levels may differ.", "Only the nearest neighbours are listed, so longer bonds may be left out.", "The remaining notes are on the crystal's structure and ground state.", "Without spin–orbit coupling, a narrow gap in r²SCAN+rVV10 of a compound of Sb, Te, Hg or Tl can be too wide as well as too narrow.", "With spin–orbit coupling a gap in r²SCAN+rVV10 is usually too narrow, so it needn't be nearer the real one than the gap without."], "caution": "Some of these results are doubtful; see the notes after them.", "values": {"host_band_gap_eV": 1.36, "stable_charges": [1, 0], "transition_levels": [{"charges": "+1/0", "above_valence_band_eV": 1.34, "below_conduction_band_eV": 0.02, "kind": "shallow donor"}], "formation_energy_with_fermi_level_at_valence_band_top_eV": {"+1": -0.47, "0": 0.88}, "formation_energy_with_fermi_level_in_mid_gap_eV": 0.22, "growth_for_these_energies": {"favours_the_defect": "most", "chemical_potentials_from_elements_at_0_K_eV": {"Ho": -0.65, "Sr": -0.71}, "in_equilibrium_with": ["elemental Mg", "solid HoSb from the Materials Project"]}}, "structure": {"cell": {"a": 4.766, "b": 17.834, "c": 7.938}, "sites": [["Sr", "4a", 0, 0.0293, 0], ["Sr", "4a", 0, 0.2027, 0.3264], ["Mg", "4a", 0, 0.4051, 0.1545], ["Sb", "4a", 0, 0.1713, 0.7423], ["Sb", "4a", 0, 0.4364, 0.7891]], "relaxed_in": "r²SCAN+rVV10", "starting_structure": "a calculated one, made by putting other elements into a structure from the Materials Project or the Crystallography Open Database and relaxing it with the learned potential PET-OMat"}, "ground_state": {"method": "r²SCAN+rVV10", "program": "our DFT code", "energy_above_hull_meV_per_atom": 0, "magnetic_order": "none"}, "notes_on_the_results": {"notes": ["Aligned by the mean electrostatic potential, HSE06's valence-band top lies 0.17 eV below r²SCAN+rVV10's, and its conduction-band bottom 0.05 eV above r²SCAN+rVV10's, whose gap is 1.15 eV with the supercell's settings. These values leave out spin–orbit coupling, which narrows the ground state's gap by 0.16 eV. Unless it is said below, a deep level stays put while those edges move, so its depth changes by that edge's shift.", "The level (+1/0) is shallow: no deeper state of its electron was found by a search that began in PBEsol, and a hydrogen-like model with a calculated band mass of 0.31 free-electron masses binds it by roughly 0.021 eV.", "At a charge of +1, it has 5 Sb at 3.05 to 3.24 Å and 4 Mg at 3.43 to 3.81 Å, where Sr had 5 Sb at 3.26 to 3.36 Å and 4 Mg at 3.48 to 3.82 Å.", "The 4f electrons of Ho are held in the core, so any band edge, level or trapping that they would bring is left out. At a charge of −1 the extra electrons spread widely from each of the search's usual starting structures that settled in PBEsol, whose conduction band lies too low. So four distorted starting structures were relaxed again at a k-point where that band lies 0.12 eV higher. None gave a settled structure with those electrons localised in the gap. A DX centre isn't ruled out.", "With the Fermi level at the valence-band top, the formation energy is 3.03 eV at a charge of −1. By these runs that charge is never stable, and in a larger cell the defect may not keep it.", "With the Fermi level less than 0.47 eV above the valence-band top its energy is below zero, so it would form until it had pushed the Fermi level back."]}, "run_times": {"this_property": ["Our DFT code, r²SCAN single point, 2 runs (10 atoms): 13 s (36 k-points) and 25 s (144 k-points) on 4 vCPUs (AMD EPYC).", "Our DFT code, r²SCAN single point with band energies, 3 runs (10 atoms, 36 k-points): from 17 s (bands at 11 k-points) to 43 s (bands at 62 k-points) on 4 vCPUs (AMD EPYC), summing to 80 s.", "Our DFT code, HSE06 single point with band energies (10 atoms, 48 k-points, bands at 2 k-points): 97 s on 16 vCPUs (Intel Xeon).", "Our DFT code, r²SCAN single point with band energies (10 atoms, 72 k-points, bands at 4 k-points): 14 s on 4 vCPUs (Intel Xeon).", "Our DFT code, r²SCAN DFPT Γ-point phonons, permittivity and Born charges with their ground state (10 atoms, 80 k-points, 270-point k-mesh for the density and further k-points of its own for the field's response): 3.3 min on 16 vCPUs (Intel Xeon).", "pydefect, finite-size charge corrections, 14 runs: 3 to 4 s each on 4 vCPUs (Intel Xeon), summing to 49 s.", "Its runs, timed or not, include those on the perfect crystal, and any on an element, but not those behind its hull of competing phases."]}}